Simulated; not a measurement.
{"formula": "SmCo2In", "space_group": "Pmma", "property": "vacancy", "of": {"defect": "Co vacancy", "site": ["Co", "2e", 0.25, 0, 0.9221], "charge": 0}, "method": {"name": "r²SCAN supercell, relaxed in a fixed cell", "program": "our DFT code", "known_error": "In 25 pure metals the vacancy's energy was 0.3 eV from the measured one on average and up to 1.1 eV off; no alloy or metallic compound was checked, and of magnetic compounds only two oxides, whose O vacancies were 0.3 and 0.9 eV too high."}, "notes": ["It is in an antiferromagnetic supercell of 64 atoms that repeats every 9.5 Å.", "The 4f electrons of Sm are held in the core, so their moments are left out, and their number can't change beside a vacancy.", "An element's sites are numbered in the order in which the structure lists them.", "The remaining notes are on the crystal's structure and ground state.", "Sm is calculated as trivalent, with its 4f electrons held in the core, so their moment and levels are left out. Its PAW file is pslibrary's, regenerated with an added f projector that was set by agreement with VASP.", "r²SCAN puts the magnetic metals Cr, Fe and Co too low in energy beside many of their compounds, so one that has been made can seem unstable, most of all where that element is among its competing phases.", "r²SCAN can give a metal moments that are too large, or that the real one lacks, and can choose the wrong order."], "caution": "Some of these results are doubtful; see the notes after them.", "structure": {"cell": {"a": 5.05, "b": 4.01, "c": 7.398}, "sites": [["Sm", "2e", 0.25, 0, 0.2942], ["Co", "2b", 0, 0.5, 0], ["Co", "2e", 0.25, 0, 0.9221], ["In", "2f", 0.25, 0.5, 0.656]], "relaxed_in": "r²SCAN", "starting_structure": "a calculated one from the Materials Project"}, "values": {"formation_energy_with_its_atom_put_in_its_element_eV": 1.02, "the_same_with_no_atom_moved_eV": 1.29, "element_as": "ferromagnetic fcc Co (space group Fm-3m, lower in r²SCAN than its usual form)", "change_of_net_moment_without_4f_moments_muB": 3.2}, "ground_state": {"method": "r²SCAN", "program": "our DFT code", "energy_above_hull_meV_per_atom": 43, "magnetic_order_without_4f_moments": "antiferromagnetic", "kind_of_order_is_decided_in_this_method": false}, "notes_on_the_results": {"notes": ["Of the sites that DFT relaxed, the cheapest is Co2.", "Relaxing moves the nearest atoms: 6 Co by 0.05 to 0.15 Å outwards; 1 Sm by 0.45 Å inwards; 2 In by 0.04 Å inwards.", "A learned potential (PET-OMat) gave DFT its first guesses, and found no other low minimum by pushing the atoms around this vacancy. From the undistorted crystal, DFT reached the same energy. Also relaxed: Co1, 0.60 eV higher (its largest move is Co's 0.19 Å). That comparison is only on the relaxation's coarser k-points.", "The crystal lies above a mixture that has elemental Co, so Co's chemical potential in it may be above the element's, which would raise the energy by as much.", "The remaining notes are on the crystal's structure and ground state.", "The magnetic order is undecided, since the lowest states are too close to rank with confidence."]}, "run_times": {"this_property": ["The learned potential PET-OMat, relaxations of a supercell with a vacancy (63 atoms, 2 defect positions): 45 s on 16 vCPUs (AMD EPYC).", "Our DFT code, r²SCAN relaxation in a fixed cell, 4 runs (18 k-points, spin-polarised): from 2.6 min (64 atoms, 4 steps) to 3.2 min (63 atoms, 7 steps) on 16 vCPUs (AMD EPYC), summing to 12 min.", "Our DFT code, r²SCAN single point, 4 runs (spin-polarised): from 29 s (16 atoms, 480 k-points) to 6.1 min (63 atoms, 120 k-points) on 16 vCPUs (AMD EPYC), summing to 11 min.", "Our DFT code, r²SCAN single point (16 atoms, 72 k-points, spin-polarised): 32 s on 4 vCPUs (AMD EPYC).", "Together these used 6.3 vCPU-hours.", "Its runs, timed or not, include those on the perfect crystal, but not any shared ones behind its element's energy."]}}